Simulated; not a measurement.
{"series": "CH3C(CH)OH*, on the clean faces of conductors", "what_changes": "the face", "about": "These values are gathered from the members' own records, and the series may have further members that aren't given here. A pair of members is compared in the methods that have both. The methods disagree on it if two put it in opposite orders, each by more than any stated margin, and it's otherwise too close to tell if one is within that margin. Signs are counted likewise. A percentage is null where the mean size is within the margin. Agreement between methods doesn't show that they're right.", "quantities": [{"quantity": "the energy of 3 CH4(g) + H2O(g) → CH3C(CH)OH* + 4.5 H2(g), in eV", "methods_and_checks": ["Plane-wave PAW DFT. rev-vdW-DF2 made the structures and vibrations, from starts that learned potentials proposed, and r²SCAN+rVV10, optB88-vdW and RPBE are single points on those structures. optB88-vdW is close kin to rev-vdW-DF2, so their agreement shows little, and RPBE has no dispersion, so it binds large fragments too weakly. A star marks what is adsorbed. Each fragment is alone in its cell on a clean face, where a film that grows is crowded and rough. Energies are electronic, with no zero-point energy unless they say so. Against 9 binding energies of H, O and small molecules on Ru, Rh and Ir, derived from measurements, the mean absolute error was 0.33 eV (29% of the mean size) in rev-vdW-DF2, 0.49 (43%) in r²SCAN+rVV10, 0.33 (29%) in optB88-vdW and 0.29 (25%) in RPBE. In rev-vdW-DF2, all of them were too strong. RPBE's error is mostly that of NH₃ and two alkanes, which it binds too weakly or not at all. In rev-vdW-DF2, 7 differences between them of over 0.2 eV (0.61 on average) were 25% off, and 100% had the right sign. So rev-vdW-DF2 missed our pass mark (0.2 eV and 25%, with differences under 50% off and 85% right in sign). Trends between faces are barely tested. No measured case had a halogen, a precursor or a large ligand, or was on Mo or a compound."], "members": [{"member": "CoAl(110)", "rev-vdW-DF2": 2.17, "r²SCAN+rVV10": 2.35, "optB88-vdW": 2.22, "RPBE": 3.61}, {"member": "CoSi₂(110)", "rev-vdW-DF2": 2.48, "r²SCAN+rVV10": 2.68, "optB88-vdW": 2.46, "RPBE": 3.6}, {"member": "CoSi₂(111)", "rev-vdW-DF2": 2.66, "r²SCAN+rVV10": 2.83, "optB88-vdW": 2.65, "RPBE": 3.79}, {"member": "CsCl-type RuSi(110)", "rev-vdW-DF2": 3.01, "r²SCAN+rVV10": 3.27, "optB88-vdW": 3.05, "RPBE": 4.41}, {"member": "Cu(111)", "rev-vdW-DF2": 3.42, "r²SCAN+rVV10": 3.57, "optB88-vdW": 3.39, "RPBE": 4.54}, {"member": "Ir(100)", "rev-vdW-DF2": 1.83, "r²SCAN+rVV10": 1.94, "optB88-vdW": 1.88, "RPBE": 3.39}, {"member": "Ir(111)", "note": "In DFT 1 of its 5 starts didn't stay whole, and the lowest of those became CH3C(C)OH* + H*, so this minimum may be a high and short-lived one, whose energy is no guide to how strongly the face binds it.", "rev-vdW-DF2": 2.22, "r²SCAN+rVV10": 2.27, "optB88-vdW": 2.29, "RPBE": 3.77}, {"member": "Ir(211)", "rev-vdW-DF2": 1.64, "r²SCAN+rVV10": 1.78, "optB88-vdW": 1.64, "RPBE": 2.86}, {"member": "MnP-type RhSi(011)", "rev-vdW-DF2": 2.56, "r²SCAN+rVV10": 2.83, "optB88-vdW": 2.46, "RPBE": 3.48}, {"member": "Mo(110)", "rev-vdW-DF2": 1.59, "r²SCAN+rVV10": 1.8, "optB88-vdW": 1.62, "RPBE": 3.07}, {"member": "Ni(111)", "rev-vdW-DF2": 2.6, "r²SCAN+rVV10": 2.89, "optB88-vdW": 2.63, "RPBE": 3.97}, {"member": "NiAl(100)", "note": "In DFT 1 of its 2 starts didn't stay whole, and the lowest of those became CH3CCH* + OH*, so this minimum may be a high and short-lived one, whose energy is no guide to how strongly the face binds it.", "rev-vdW-DF2": 2.03, "r²SCAN+rVV10": 2.25, "optB88-vdW": 1.9, "RPBE": 3.11}, {"member": "NiSi(111)", "rev-vdW-DF2": 2.21, "r²SCAN+rVV10": 2.33, "optB88-vdW": 2.18, "RPBE": 3.52}, {"member": "NiSi₂(111)", "rev-vdW-DF2": 2.71, "r²SCAN+rVV10": 2.96, "optB88-vdW": 2.62, "RPBE": 3.61}, {"member": "Rh(111)", "rev-vdW-DF2": 2.34, "r²SCAN+rVV10": 2.44, "optB88-vdW": 2.38, "RPBE": 3.9}, {"member": "Rh(211)", "rev-vdW-DF2": 2.07, "r²SCAN+rVV10": 2.27, "optB88-vdW": 2.05, "RPBE": 3.3}, {"member": "RhAl(110)", "rev-vdW-DF2": 2.68, "r²SCAN+rVV10": 2.91, "optB88-vdW": 2.72, "RPBE": 4.07}, {"member": "Ru(0001)", "rev-vdW-DF2": 1.99, "r²SCAN+rVV10": 2.13, "optB88-vdW": 2.07, "RPBE": 3.57}, {"member": "Ru(10-11)", "rev-vdW-DF2": 1.83, "r²SCAN+rVV10": 1.95, "optB88-vdW": 1.91, "RPBE": 3.37}, {"member": "Ru(10-15)", "rev-vdW-DF2": 1.87, "r²SCAN+rVV10": 2.02, "optB88-vdW": 1.89, "RPBE": 3.29}, {"member": "RuAl(100)", "note": "In DFT 1 of its 5 starts didn't stay whole, and the lowest of those became CH3CCH* + OH*, so this minimum may be a high and short-lived one, whose energy is no guide to how strongly the face binds it.", "rev-vdW-DF2": 2.56, "r²SCAN+rVV10": 2.95, "optB88-vdW": 2.41, "RPBE": 3.51}, {"member": "RuAl(110)", "rev-vdW-DF2": 2.18, "r²SCAN+rVV10": 2.4, "optB88-vdW": 2.22, "RPBE": 3.62}, {"member": "η₂-CuAl(001)", "note": "In DFT 1 of its 5 starts didn't stay whole, and the lowest of those became CH3CCH* + OH*, so this minimum may be a high and short-lived one, whose energy is no guide to how strongly the face binds it.", "rev-vdW-DF2": 2.41, "r²SCAN+rVV10": 2.74, "optB88-vdW": 2.25, "RPBE": 3.55}], "agreement": {"margin": 0.05, "all methods but RPBE": {"on_each_member's_sign": {"agree": 23, "disagree": 0}, "on_each_pair's_order": {"agree": 213, "disagree": 9, "too_close_to_tell": 31}}, "all methods": {"on_each_member's_sign": {"agree": 23, "disagree": 0}, "on_each_pair's_order": {"agree": 178, "disagree": 40, "too_close_to_tell": 35}}, "r²SCAN+rVV10 against rev-vdW-DF2": {"on_each_member's_sign": {"agree": 23, "disagree": 0}, "on_each_pair's_order": {"agree": 225, "disagree": 3, "too_close_to_tell": 25}, "mean_difference": 0.196, "mean_absolute_difference_as_percent_of_the_mean_size": 8.5, "mean_absolute_difference_in_changes_between_members_as_percent_of_their_mean_size": 18.1}, "optB88-vdW against rev-vdW-DF2": {"on_each_member's_sign": {"agree": 23, "disagree": 0}, "on_each_pair's_order": {"agree": 222, "disagree": 1, "too_close_to_tell": 30}, "mean_difference": -0.00739, "mean_absolute_difference_as_percent_of_the_mean_size": 2.5, "mean_absolute_difference_in_changes_between_members_as_percent_of_their_mean_size": 16.0}, "RPBE against rev-vdW-DF2": {"on_each_member's_sign": {"agree": 23, "disagree": 0}, "on_each_pair's_order": {"agree": 186, "disagree": 30, "too_close_to_tell": 37}, "mean_difference": 1.3, "mean_absolute_difference_as_percent_of_the_mean_size": 56.3, "mean_absolute_difference_in_changes_between_members_as_percent_of_their_mean_size": 50.1}}}]}